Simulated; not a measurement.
{"material": "amorphous SiO₂/largely crystalline HfO₂ with an oxide layer of 75% Sn and 25% C", "family": "dipole layers between amorphous silica and largely crystalline hafnia", "design": {"dopant": "C", "codopant": "Sn", "share": 75}, "added_cations_1e14_per_cm2": {"C": 1.81, "Sn": 5.44}, "method": "Learned potentials made this structure. NEP89 quenched the two films, and PET-MAD relaxed them, and then, with every mass set to 25 u, melted the middle of the stack at 5000 K, held it at 3200 K for 4.5 ps, cooled it to 1400 K in 9 ps and then to 100 K, and relaxed it. r²SCAN at 500 eV (PAW, Γ point, dipole correction) then relaxed it for up to 12 steps, towards 0.12 eV/Å. Atoms tagged 0 stayed where the potentials put them, and those tagged 2 moved as one body. The undoped stacks' and crystalline oxides' values were calculated beforehand in the DFT code, with the same PAW files. A threshold shift is the vacuum step of a blank, which is the same stack with a layer of HfO₂, less this stack's. In trials with C alone, no chain of bonds joined the silica to the hafnia in 12 of 16 cells. The shift of such a cell is that of two separate faces with the oxide between them, and not of a bonded gate stack. About half of the carbon was free CO₂.", "check_against_measurements": "This method missed its check: for six elements, differences between mean shifts were 0.32 V off, where 0.25 was allowed and predicting no change gives 0.44. That supports a large change's direction, and not its size. The other quantities are unchecked. No measured shift was compared for C. No measured shift was compared for Sn.", "limits": "There is no silicon channel, gate metal or fixed charge, and the layer was put at the interface by hand. The potentials have no explicit long-range electrostatics. PET-MAD's energies favour large dipoles more than r²SCAN's do, so it probably exaggerates differences between layers. The slab's free faces can set its gap. The melt's height is fixed by an assumed volume for each oxide, which the added thickness mostly repeats.", "note": "This is one small glass. Its step scatters from glass to glass by 0.6 to 1.2 V, depending on the layer, so only the mean of many is a prediction. A state's shares are as the DFT code divides it among the atoms, and another division would give other shares.", "zero_of_the_shifts": "The blank only adds HfO₂ to HfO₂, which should shift nothing, yet its vacuum step lies 0.26 ± 0.05 V from that of the stack with no layer, for an unknown cause. So the zero of these shifts is unsure by about that much, and those from the blank were mostly more negative than the measured ones. This layer's mean shift is negative from the blank and positive from the stack with no layer, so the calculation doesn't show which way it moves a threshold.", "threshold_shift_of_all_cells_V": {"mean": -0.036, "standard_error": 0.083, "cells": 109, "mean_from_the_stack_with_no_layer": 0.243}, "r2SCAN": {"vacuum_step_hafnia_less_silica_eV": -1.327, "slab_gap_eV": 3.047, "highest_filled_state_shares": {"O": 0.95, "Si": 0.0, "Hf": 0.04, "Sn": 0.01, "C": 0.0}, "lowest_empty_state_shares": {"O": 0.6, "Si": 0.02, "Hf": 0.03, "Sn": 0.33, "C": 0.02}, "threshold_shift_V": 0.593, "largest_force_left_eV_per_angstrom": 0.102, "dopants": {"C": {"effective_coordination_number": 2.42, "oxygen_bond_angstrom": 1.218, "share_of_its_oxygens_on_Si": 0.0, "share_of_its_oxygens_on_Hf": 0.4}, "Sn": {"effective_coordination_number": 4.65, "oxygen_bond_angstrom": 2.003, "share_of_its_oxygens_on_Si": 0.38, "share_of_its_oxygens_on_Hf": 0.38}}, "Si_O_Si_bridges": 44, "oxygens_on_one_Si": 8, "O_O_bonds": 0}, "structure_from_the_learned_potentials": {"cell_angstrom": [10.5, 10.5, 30.0], "elements": "O O Si O O O O O O O Si O O O Si Si O O Si Si O O Si Si O O Si O Si Si O Si Si Si Si Si O Si Si O Si O Si O O O O O Si O O O O O O Si O O O O O O O Si O O Si O O O O O O Hf Hf Hf O O O Hf O O O O O Hf O O O Hf Hf Hf O O O Hf O O O O O Hf O O O O O O O Hf O O O O Hf O Hf O O Hf Hf O O O Hf O O O O O Hf O Hf Hf Hf Hf O Hf O O O Hf O Hf O Sn Sn O Sn O O O O C C Sn O O O O O O O Sn O O Sn O", "tags": "101000101101001011110110100000111000111111111010111100001000001000010111221122212111221111121222212112122121221211111212211122222221111211122221111111111111111111111111", "positions_angstrom": [[8.141, 9.284, 10.136], [10.096, 2.97, 6.332], [1.127, 9.489, 11.396], [10.276, 7.886, 8.455], [8.275, 9.634, 7.811], [0.673, 5.413, 7.573], [8.181, 4.117, 10.722], [6.567, 9.819, 5.666], [1.09, 6.195, 9.984], [8.314, 1.539, 9.748], [7.968, 6.648, 6.68], [6.068, 5.629, 13.332], [10.433, 0.871, 7.876], [6.603, 4.826, 8.672], [6.289, 6.886, 12.351], [10.237, 1.318, 6.321], [6.184, 4.324, 15.648], [1.05, 9.931, 16.011], [5.475, 2.348, 11.807], [2.106, 5.443, 11.007], [8.426, 7.992, 5.825], [1.446, 5.368, 12.482], [5.404, 4.414, 14.2], [3.906, 7.888, 8.23], [3.416, 6.37, 11.101], [9.047, 0.356, 5.697], [1.273, 0.52, 8.707], [5.052, 3.951, 6.851], [8.095, 9.594, 6.198], [8.754, 8.41, 8.763], [3.933, 1.938, 11.406], [3.789, 7.935, 11.206], [3.211, 2.562, 10.077], [2.573, 0.771, 6.167], [4.541, 2.48, 7.302], [5.128, 10.182, 6.332], [2.573, 8.856, 11.749], [10.109, 1.289, 12.372], [7.832, 0.335, 10.758], [8.832, 0.332, 12.046], [6.755, 4.742, 10.284], [0.941, 0.357, 12.263], [0.643, 5.839, 13.806], [2.604, 4.025, 10.421], [9.558, 5.929, 13.453], [2.347, 10.496, 7.603], [3.876, 4.865, 14.489], [4.578, 6.407, 8.082], [9.09, 2.943, 10.098], [10.141, 2.518, 11.296], [6.593, 6.23, 10.889], [5.716, 3.662, 10.878], [7.896, 7.128, 8.25], [5.435, 1.147, 7.014], [3.135, 2.264, 6.506], [9.962, 4.317, 7.294], [6.424, 1.018, 11.41], [4.354, 2.448, 8.908], [2.32, 7.533, 7.992], [6.473, 6.124, 6.323], [8.878, 5.3, 6.57], [1.109, 0.936, 5.486], [4.15, 8.475, 9.716], [0.96, 6.769, 8.467], [9.624, 3.639, 8.74], [4.681, 8.892, 7.217], [5.628, 5.337, 7.474], [1.915, 1.755, 9.524], [3.78, 10.468, 5.408], [10.447, 8.433, 11.709], [9.392, 3.633, 17.251], [0.995, 9.88, 9.819], [5.806, 5.595, 22.582], [7.061, 2.093, 24.163], [8.703, 3.955, 19.293], [6.123, 2.123, 20.457], [8.529, 5.597, 22.768], [5.806, 2.094, 22.581], [5.769, 0.344, 24.538], [3.25, 7.529, 18.846], [5.767, 7.35, 24.538], [8.614, 0.195, 16.899], [2.246, 1.926, 18.973], [2.151, 9.284, 18.819], [0.514, 3.846, 24.53], [9.645, 7.346, 23.056], [2.688, 5.6, 19.24], [9.953, 7.404, 20.956], [7.243, 3.974, 20.705], [3.417, 0.337, 19.401], [8.598, 0.308, 19.153], [7.063, 9.092, 24.163], [7.143, 0.205, 20.528], [3.281, 2.096, 22.777], [5.809, 9.091, 22.58], [9.643, 3.846, 23.055], [0.515, 0.345, 24.53], [9.377, 7.578, 17.069], [8.531, 9.095, 22.769], [5.246, 4.819, 18.705], [4.774, 1.936, 19.015], [4.393, 7.348, 23.068], [7.439, 9.008, 18.574], [8.21, 7.344, 24.586], [2.955, 3.846, 24.59], [4.671, 7.257, 20.69], [5.767, 3.848, 24.538], [1.956, 3.773, 20.675], [8.208, 3.846, 24.582], [1.806, 9.094, 24.163], [9.914, 3.695, 20.893], [0.513, 7.346, 24.53], [4.288, 6.612, 17.079], [4.683, 0.261, 20.978], [6.002, 5.55, 20.438], [1.119, 5.13, 15.155], [0.88, 2.076, 20.492], [0.557, 5.59, 22.574], [10.08, 5.616, 19.139], [1.807, 5.593, 24.162], [7.062, 5.596, 24.163], [1.953, 7.482, 20.55], [4.704, 3.836, 20.951], [7.654, 2.162, 19.038], [9.644, 0.346, 23.057], [3.278, 9.098, 22.777], [2.954, 0.346, 24.592], [3.279, 5.597, 22.776], [0.554, 2.094, 22.575], [8.21, 0.344, 24.585], [4.395, 0.346, 23.069], [9.868, 0.503, 20.815], [8.871, 7.325, 19.23], [0.825, 9.154, 20.48], [6.002, 8.977, 20.368], [4.395, 3.848, 23.066], [1.973, 0.328, 20.887], [3.451, 3.666, 19.1], [7.239, 7.306, 20.519], [0.556, 9.091, 22.575], [8.527, 2.095, 22.769], [1.808, 2.095, 24.162], [2.953, 7.346, 24.591], [1.059, 5.622, 20.507], [1.912, 7.027, 17.144], [9.328, 7.896, 13.211], [7.847, 8.829, 16.513], [7.442, 7.901, 12.828], [2.858, 5.389, 16.126], [4.664, 9.146, 18.868], [6.733, 7.332, 16.034], [10.116, 2.147, 18.696], [5.966, 9.994, 15.494], [10.126, 2.639, 17.43], [4.966, 9.436, 15.233], [10.031, 0.523, 15.459], [2.985, 3.814, 17.204], [5.039, 7.943, 12.22], [9.099, 9.178, 14.806], [5.552, 2.969, 13.343], [7.581, 5.671, 18.553], [9.964, 1.725, 13.926], [9.906, 9.152, 19.068], [0.592, 8.05, 16.174], [0.325, 2.061, 16.567], [3.966, 8.933, 14.991], [6.105, 5.714, 17.047], [0.799, 7.505, 14.23]]}, "structure_after_r2SCAN": {"cell_angstrom": [10.5, 10.5, 30.0], "elements": "O O Si O O O O O O O Si O O O Si Si O O Si Si O O Si Si O O Si O Si Si O Si Si Si Si Si O Si Si O Si O Si O O O O O Si O O O O O O Si O O O O O O O Si O O Si O O O O O O Hf Hf Hf O O O Hf O O O O O Hf O O O Hf Hf Hf O O O Hf O O O O O Hf O O O O O O O Hf O O O O Hf O Hf O O Hf Hf O O O Hf O O O O O Hf O Hf Hf Hf Hf O Hf O O O Hf O Hf O Sn Sn O Sn O O O O C C Sn O O O O O O O Sn O O Sn O", "tags": "101000101101001011110110100000111000111111111010111100001000001000010111221122212111221111121222212112122121221211111212211122222221111211122221111111111111111111111111", "positions_angstrom": [[8.171, 9.246, 10.128], [10.096, 2.97, 6.332], [1.184, 9.441, 11.373], [10.276, 7.886, 8.455], [8.275, 9.634, 7.811], [0.673, 5.413, 7.573], [8.195, 4.085, 10.729], [6.567, 9.819, 5.666], [1.114, 6.182, 9.978], [8.348, 1.519, 9.719], [7.968, 6.648, 6.68], [6.226, 5.509, 13.219], [10.433, 0.871, 7.876], [6.603, 4.826, 8.672], [6.379, 6.818, 12.294], [10.237, 1.318, 6.321], [6.498, 4.075, 15.41], [1.459, 9.649, 15.662], [5.513, 2.24, 11.688], [2.15, 5.401, 10.956], [8.426, 7.992, 5.825], [1.495, 5.119, 12.397], [5.635, 4.226, 14.032], [3.906, 7.888, 8.23], [3.42, 6.364, 11.141], [9.047, 0.356, 5.697], [1.273, 0.52, 8.707], [5.052, 3.951, 6.851], [8.095, 9.594, 6.198], [8.754, 8.41, 8.763], [3.935, 1.899, 11.371], [3.849, 7.913, 11.221], [3.213, 2.541, 10.053], [2.573, 0.771, 6.167], [4.541, 2.48, 7.302], [5.128, 10.182, 6.332], [2.65, 8.868, 11.752], [10.123, 1.25, 12.336], [7.86, 0.296, 10.704], [8.829, 0.333, 12.006], [6.77, 4.696, 10.263], [0.94, 0.286, 12.262], [0.819, 5.589, 13.785], [2.68, 4.036, 10.303], [9.707, 5.709, 13.516], [2.347, 10.496, 7.603], [4.099, 4.632, 14.313], [4.578, 6.407, 8.082], [9.112, 2.92, 10.089], [10.174, 2.49, 11.275], [6.596, 6.2, 10.811], [5.736, 3.594, 10.814], [7.896, 7.128, 8.25], [5.435, 1.147, 7.014], [3.135, 2.264, 6.506], [9.962, 4.317, 7.294], [6.404, 0.899, 11.26], [4.354, 2.448, 8.908], [2.32, 7.533, 7.992], [6.473, 6.124, 6.323], [8.878, 5.3, 6.57], [1.109, 0.936, 5.486], [4.183, 8.446, 9.722], [0.96, 6.769, 8.467], [9.624, 3.639, 8.74], [4.681, 8.892, 7.217], [5.628, 5.337, 7.474], [1.897, 1.757, 9.527], [3.78, 10.468, 5.408], [10.53, 8.346, 11.644], [9.914, 3.231, 16.96], [1.029, 9.864, 9.81], [6.406, 5.182, 22.306], [7.661, 1.68, 23.888], [9.276, 3.572, 19.018], [6.694, 1.737, 20.188], [9.129, 5.185, 22.493], [6.407, 1.681, 22.306], [6.369, -0.068, 24.263], [3.821, 7.151, 18.623], [6.367, 6.937, 24.262], [9.124, -0.11, 16.751], [2.82, 1.523, 18.705], [2.719, 8.903, 18.544], [1.114, 3.433, 24.254], [10.245, 6.933, 22.781], [3.212, 5.208, 18.96], [10.535, 6.992, 20.668], [7.827, 3.599, 20.426], [3.996, -0.057, 19.138], [9.176, -0.062, 18.934], [7.663, 8.679, 23.888], [7.734, -0.18, 20.307], [3.881, 1.684, 22.502], [6.409, 8.678, 22.304], [10.244, 3.433, 22.78], [1.115, -0.068, 24.255], [9.814, 7.256, 16.785], [9.131, 8.682, 22.494], [5.781, 4.452, 18.447], [5.351, 1.549, 18.741], [4.993, 6.936, 22.792], [7.984, 8.651, 18.378], [8.81, 6.931, 24.311], [3.556, 3.433, 24.314], [5.247, 6.859, 20.415], [6.368, 3.435, 24.263], [2.542, 3.379, 20.413], [8.808, 3.433, 24.306], [2.406, 8.682, 23.888], [10.505, 3.321, 20.614], [1.114, 6.933, 24.255], [4.722, 6.26, 16.874], [5.277, -0.133, 20.7], [6.575, 5.161, 20.174], [1.377, 4.864, 15.093], [1.474, 1.684, 20.227], [1.157, 5.177, 22.298], [10.634, 5.227, 18.837], [2.407, 5.181, 23.886], [7.662, 5.183, 23.888], [2.525, 7.086, 20.302], [5.289, 3.427, 20.674], [8.224, 1.772, 18.796], [10.244, -0.066, 22.782], [3.879, 8.685, 22.502], [3.555, -0.066, 24.317], [3.88, 5.184, 22.5], [1.154, 1.681, 22.3], [8.81, -0.068, 24.309], [4.995, -0.066, 22.793], [10.476, 0.097, 20.545], [9.422, 6.93, 18.956], [1.403, 8.76, 20.203], [6.587, 8.598, 20.113], [4.995, 3.435, 22.791], [2.568, -0.072, 20.621], [4.0, 3.273, 18.833], [7.816, 6.906, 20.262], [1.156, 8.678, 22.3], [9.127, 1.682, 22.494], [2.408, 1.682, 23.886], [3.553, 6.933, 24.315], [1.607, 5.225, 20.229], [2.347, 6.718, 16.973], [9.492, 7.635, 13.118], [8.289, 8.55, 16.334], [7.601, 7.754, 12.749], [3.176, 5.062, 15.995], [5.248, 8.755, 18.606], [7.129, 7.085, 15.867], [10.698, 1.819, 18.45], [6.402, 9.785, 15.525], [10.696, 2.28, 17.171], [5.386, 9.239, 15.289], [10.421, 0.264, 15.229], [3.44, 3.433, 16.959], [5.128, 7.88, 12.214], [9.351, 9.006, 14.596], [5.748, 2.788, 13.213], [8.114, 5.301, 18.264], [10.011, 1.634, 13.905], [10.486, 8.749, 18.778], [1.066, 7.794, 16.023], [0.91, 1.69, 16.328], [4.365, 8.767, 15.064], [6.564, 5.423, 16.821], [1.076, 7.237, 14.09]]}, "run_times": ["melt and quench of 2 cells with the learned potential PET-MAD, 64 runs (168 atoms): 2,251 to 5,944 s each on 4 vCPUs (AMD EPYC, Intel Xeon).", "r²SCAN relaxation, 119 runs (168 atoms): 182 to 920 s each on 16 vCPUs (AMD EPYC, Intel Xeon).", "HSE06 single point, 4 runs (168 atoms): 528 to 928 s each on 16 vCPUs (AMD EPYC, Intel Xeon)."]}